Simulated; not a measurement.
{"formula": "Ti2MnRu", "space_group": "Fm-3m", "property": "plasma frequency and Fermi velocity", "method": {"name": "r²SCAN", "program": "The DFT code and BoltzTraP2 26.3.1", "known_error": "In our tests on 28 metals, its plasma frequencies missed the measured ones by 13% in the median and were mostly too high, most of all in the magnets Fe and FeSn, at 1.7 and 2.6 times the measured."}, "notes": ["BoltzTraP2 interpolated the bands from 120 irreducible k-points. The sums over the Fermi surface are at 300 K, without spin–orbit coupling. The plasma frequency is Drude's, unscreened. All electrons are taken to have one mean free path λ, which isn't calculated. Correlations that make electrons heavier are left out.", "These are the figures of the magnetic order that is given, and can change much with that order.", "The remaining notes are on the crystal's structure and ground state.", "r²SCAN can give a metal moments that are too large, or that the real one lacks, and can choose the wrong order."], "values": {"plasma_frequency_eV": 5.21, "rms_fermi_velocity_1e5_m_per_s": 4.76, "resistivity_times_mean_free_path_1e-16_ohm_m2": 10.0, "spin_polarisation_of_current_percent": -23}, "structure": {"cell": {"a": 6.071}, "sites": [["Ti", "8c", 0.25, 0.25, 0.25], ["Mn", "4a", 0, 0, 0], ["Ru", "4b", 0.5, 0.5, 0.5]], "relaxed_in": "r²SCAN", "starting_structure": "a calculated one from the Materials Project"}, "ground_state": {"method": "r²SCAN", "program": "dft", "energy_above_hull_meV_per_atom": 27, "magnetic_order": "ferromagnetic"}, "notes_on_the_results": {"notes": ["The mean plasma frequency is 3.24 eV for the majority spin and 4.08 eV for the minority spin, which add in squares. In these sums the two spins have 0.09 and 0.55 states per eV and atom, with root-mean-square velocities of 7.76 and 4.03 × 10⁵ m/s. With one relaxation time, the current's spin polarisation is 23%, in favour of the minority spin.", "The remaining notes are on the crystal's structure and ground state.", "Another structure of this formula, one from OQMD in space group P4/mmm, lies 24 meV per atom below the crystal."]}, "run_times": {"this_property": ["r²SCAN single point with band energies, 3 runs (4 atoms, 16×16×16 k-mesh, spin-polarised): from 23 s (bands at 56 k-points) to 36 s (bands at 320 k-points) on 4 vCPUs (Intel Xeon), summing to 85 s.", "BoltzTraP2, band interpolation and Boltzmann transport, 2 runs (4 atoms, 9 bands): 19 s (56 irreducible k-points) and 19 s (120 irreducible k-points) on 4 vCPUs (AMD EPYC).", "Together these used 8.2 vCPU-minutes."]}}